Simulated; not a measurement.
{"molecule": "BBr3(CO)", "what": "The cross section and rate for the ionisation of tribromo(carbonyl)boron by electrons, with its polarisability, in the gas", "formula": "CBBr3O", "ligands": {"CO": "carbonyl"}, "about": "Each species is calculated as one molecule in vacuum, in its lowest form found. Molecules are chosen to fill series, and some have never been made.", "series": ["The ions of MBr3(CO), in the gas", "The ions of BBr3L (L neutral), in the gas"], "method": {"structure": "The lowest form found of the neutral, a singlet, from starts that the learned potential OrbMol-v2 proposed. It was relaxed in ωB97X-D3(BJ), in PySCF.", "cross_section": "The binary-encounter-Bethe (BEB) model of Kim and Rudd (Phys. Rev. A 50, 3954), a formula with no fitted constant, on the binding and kinetic energies of Hartree–Fock orbitals from PySCF 2.15.1. Those are in def2-TZVP. The level with the largest share (94%) of the orbital that ωB97X-D3(BJ)'s ion lacks is moved to ωB97M-V's vertical ionisation energy, as is any that lies above that, and the others keep Hartree–Fock's energies, which are often too deep. The rates depend strongly on those levels, so they're rougher than the peak. It's the total over all the ions that a collision gives, but leaves out excitation followed by autoionisation. Orbitals of like energies are listed together. Atoms beyond Ne have that basis uncontracted, and SBKJC core potentials, after Huo and Kim (Chem. Phys. Lett. 319, 576). Ionisation from those cores is left out.", "on_G₀W₀'s_levels": "The same sum, on ωB97X-D3(BJ)'s orbitals in that basis, with their binding energies from PySCF's G₀W₀ (density-fitted, by analytic continuation), and with no level moved. Each estimates a band of the photoelectron spectrum, without spin–orbit coupling, though beyond about 20 eV a real band often breaks up into satellites. Levels that DFT puts deeper than 40 eV only keep DFT's energies, and are marked so. A level's make-up is Löwdin's, in the free atoms' orbitals.", "dipole_and_polarisability": "ωB97M-V without its VV10 term, in PySCF, with all electrons in x2c-TZVPPall and diffuse functions. The polarisability is the electronic part alone, from the dipole in small static fields."}, "checks_against_measurements": ["On 13 measured peak cross sections of main-group molecules (etchants, CO2 and halides of Si, Ga, Ge and Sn), BEB on Hartree–Fock's levels is off by a mean of 1.54 Å² (20.6%), and it misses the limits that were set beforehand (20% in values, 50% in their differences, and 85% of those with the right sign). Its mean signed error is -9.8%, and its largest is 3.71 Å². Its differences between related molecules are 38% off, and 10 of the 11 that are clearly not zero have the right sign. On those 13, BEB on G₀W₀'s levels is off by 22.7%, and misses the limits too. On 7 more (alcohols, oxides of nitrogen and C2H2), which are too few to judge, the two are off by 12.5% and 20.6%, or 16.1% and 19.5% with a rough value for SiMe4.", "The rates, and the cross sections away from the peak, aren't checked.", "On 240 measured photoelectron bands up to 20 eV, of 50 small closed-shell molecules with no metal (matched in order), G₀W₀ is off by a mean of 0.24 eV (1.6%) and at most 1.0 eV, which passes the limit of 3% that was set beforehand. On 58 measured first bands of closed shells, many with heavy atoms, G₀W₀ is off by a mean of 0.15 eV (1.3%) and at most 0.5 eV, which passes the limit of 3% that was set beforehand. Radicals' aren't checked.", "On 16 measured polarisabilities (of hydrides, halides, three metallocenes and OsO4), ωB97M-V is off by a mean of 0.31 Å³ (3.6%), which passes the limit of 6% that was set beforehand, as do its trends. It had no case like this one, so this counts as unchecked."], "vertical_ionisation_energy_eV": {"ωB97M-V": 10.2, "PBE0-D3(BJ)": 9.84, "r²SCAN-D4": 9.67, "B2GP-PLYP-D3(BJ)": 10.01, "CCSD(T)": 10.21}, "Hartree–Fock_orbitals_[binding_eV,kinetic_eV,electrons]": [[10.8, 19.9, 2, "moved to the ionisation energy"], [11.3, 19.5, 4], [11.7, 21.7, 2], [12.0, 18.3, 4], [14.5, 20.1, 4], [16.4, 24.0, 2], [19.9, 53.4, 4], [22.3, 52.8, 2], [24.8, 56.4, 2], [28.2, 13.8, 4], [30.0, 15.7, 2], [43.9, 78.9, 2], [211.1, 296.9, 2], [312.3, 436.1, 2], [564.8, 794.5, 2]], "BEB_cross_section_Å²": {"12 eV": 0.516, "15 eV": 2.81, "20 eV": 6.54, "30 eV": 11.3, "50 eV": 15.0, "70 eV": 15.5, "100 eV": 14.8, "200 eV": 11.4, "500 eV": 6.53, "1000 eV": 3.92}, "its_peak": {"eV": 68, "Å²": 15.5}, "BEB_rate_coefficient_for_Maxwellian_electrons_m³_per_s": {"kT = 2 eV": {"value": 4e-16, "with_the_methods'_highest_and_lowest_ionisation_energies": [4e-16, 4.5e-16]}, "kT = 3 eV": {"value": 3.5e-15, "with_the_methods'_highest_and_lowest_ionisation_energies": [3.5e-15, 3.8e-15]}, "kT = 5 eV": {"value": 2.3e-14, "with_the_methods'_highest_and_lowest_ionisation_energies": [2.3e-14, 2.4e-14]}, "kT = 10 eV": {"value": 1.2e-13, "with_the_methods'_highest_and_lowest_ionisation_energies": [1.2e-13, 1.2e-13]}}, "on_G₀W₀'s_levels": {"G₀W₀_levels_[binding_eV,kinetic_eV,electrons,make-up]": [[10.2, 20.1, 2, "100% Br 4p"], [10.7, 19.7, 4, "98% Br 4p"], [11.0, 22.6, 2, "91% Br 4p"], [11.3, 18.6, 4, "97% Br 4p"], [13.7, 21.1, 4, "67% Br 4p"], [15.1, 24.8, 2, "54% Br 4p"], [18.6, 54.1, 4, "65% O 2p, 29% C 2p"], [19.7, 59.2, 2, "50% O 2p"], [21.7, 51.3, 2, "24% C 2s, 21% O 2p"], [24.1, 14.1, 4, "81% Br 4s"], [25.5, 15.7, 2, "66% Br 4s, 21% B 2s"], [37.9, 80.3, 2, "56% O 2s"], [190.2, 296.6, 2, "99% B 1s", "DFT's"], [285.6, 435.3, 2, "99% C 1s", "DFT's"], [528.0, 793.7, 2, "100% O 1s", "DFT's"]], "BEB_cross_section_Å²": {"12 eV": 0.988, "15 eV": 3.65, "20 eV": 7.77, "30 eV": 13.1, "50 eV": 16.9, "70 eV": 17.4, "100 eV": 16.4, "200 eV": 12.5, "500 eV": 7.13, "1000 eV": 4.27}, "its_peak": {"eV": 65, "Å²": 17.4}, "BEB_rate_coefficient_for_Maxwellian_electrons_m³_per_s": {"kT = 2 eV": 5.4e-16, "kT = 3 eV": 4.5e-15, "kT = 5 eV": 2.8e-14, "kT = 10 eV": 1.4e-13}, "agreement": "Its first level, at 10.22 eV, is within 1% of ωB97M-V's vertical ionisation energy without its spin–orbit shift. Its peak is 12% above that on Hartree–Fock's levels, and its rate at kT = 3 eV is 28% above theirs."}, "in_ωB97M-V": {"dipole_moment_D": 2.61, "mean_polarisability_Å³": 14.0}, "atoms_in_ωB97X-D3(BJ)_Å": "B 0.000 0.000 0.000; Br -0.129 -1.286 -1.493; Br -1.670 0.969 0.412; Br 0.999 -0.649 1.575; C 0.962 1.157 -0.594; O 1.627 1.956 -1.006", "run_times": ["ωB97X-D3(BJ) relaxations of a neutral species, with its vibrations, and its single points in four functionals and with spin–orbit coupling, and its ions at that structure, its Hartree–Fock orbitals and its dipole in small fields, in PySCF (6 atoms): 469 s on 8 vCPUs (AMD EPYC).", "ωB97X-D3(BJ) single points of a neutral and its cation, with the neutral's Hartree–Fock orbitals and G0W0 levels, in PySCF (6 atoms): 136 s on 4 vCPUs (Intel Xeon)."]}